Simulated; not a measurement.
{"material": "amorphous SiO₂/largely crystalline HfO₂ with an oxide layer of 50% Nb and 50% Ta", "family": "dipole layers between amorphous silica and largely crystalline hafnia", "design": {"dopant": "Nb", "codopant": "Ta", "share": 50}, "added_cations_1e14_per_cm2": {"Nb": 3.63, "Ta": 3.63}, "method": "Learned potentials made this structure. NEP89 quenched the two films, and PET-MAD relaxed them, and then, with every mass set to 25 u, melted the middle of the stack at 5000 K, held it at 3200 K for 4.5 ps, cooled it to 1400 K in 9 ps and then to 100 K, and relaxed it. r²SCAN at 500 eV (PAW, Γ point, dipole correction) then relaxed it for up to 12 steps, towards 0.12 eV/Å. Atoms tagged 0 stayed where the potentials put them, and those tagged 2 moved as one body. The undoped stacks' and crystalline oxides' values were calculated beforehand in the DFT code, with the same PAW files. A threshold shift is the vacuum step of a blank, which is the same stack with a layer of HfO₂, less this stack's.", "check_against_measurements": "This method missed its check: for six elements, differences between mean shifts were 0.32 V off, where 0.25 was allowed and predicting no change gives 0.44. That supports a large change's direction, and not its size. The other quantities are unchecked. No measured shift was compared for Nb.", "limits": "There is no silicon channel, gate metal or fixed charge, and the layer was put at the interface by hand. The potentials have no explicit long-range electrostatics. PET-MAD's energies favour large dipoles more than r²SCAN's do, so it probably exaggerates differences between layers. The slab's free faces can set its gap. The melt's height is fixed by an assumed volume for each oxide, which the added thickness mostly repeats.", "note": "This is one small glass. Its step scatters from glass to glass by 0.6 to 1.2 V, depending on the layer, so only the mean of many is a prediction. A state's shares are as the DFT code divides it among the atoms, and another division would give other shares.", "zero_of_the_shifts": "The blank only adds HfO₂ to HfO₂, which should shift nothing, yet its vacuum step lies 0.26 ± 0.05 V from that of the stack with no layer, for an unknown cause. So the zero of these shifts is unsure by about that much, and those from the blank were mostly more negative than the measured ones. This layer's mean shift is negative from the blank and positive from the stack with no layer, so the calculation doesn't show which way it moves a threshold.", "threshold_shift_of_all_cells_V": {"mean": -0.201, "standard_error": 0.067, "cells": 128, "mean_from_the_stack_with_no_layer": 0.063}, "r2SCAN": {"vacuum_step_hafnia_less_silica_eV": -0.676, "slab_gap_eV": 3.358, "highest_filled_state_shares": {"Si": 0.0, "O": 0.95, "Hf": 0.05, "Ta": 0.0, "Nb": 0.0}, "lowest_empty_state_shares": {"Si": 0.01, "O": 0.32, "Hf": 0.06, "Ta": 0.11, "Nb": 0.49}, "threshold_shift_V": -0.285, "largest_force_left_eV_per_angstrom": 0.11, "dopants": {"Nb": {"effective_coordination_number": 4.64, "oxygen_bond_angstrom": 1.916, "share_of_its_oxygens_on_Si": 0.17, "share_of_its_oxygens_on_Hf": 0.61}, "Ta": {"effective_coordination_number": 5.23, "oxygen_bond_angstrom": 1.956, "share_of_its_oxygens_on_Si": 0.16, "share_of_its_oxygens_on_Hf": 0.63}}, "Si_O_Si_bridges": 45, "oxygens_on_one_Si": 6, "O_O_bonds": 0}, "structure_from_the_learned_potentials": {"cell_angstrom": [10.5, 10.5, 30.0], "elements": "Si O Si O O Si Si O Si O O O O Si O Si O O O O Si O Si O O Si Si Si O O O O Si O O Si O O O Si O O O Si O Si O O O O O O O Si Si O O O O O O O Si Si Si O Si O O Si O O Hf Hf Hf Hf Hf O O O Hf Hf O Hf Hf O O O O O O Hf O O O O O O Hf Hf O Hf O O O O O O Hf O O O Hf O Hf O Hf Hf O O O O O Hf O Hf O O O O O Hf Hf O Hf Hf O O O O O O O O Ta O O O O Nb O O O Nb O O O Ta O O O O O Nb O O Ta O O Ta O Nb", "tags": "1111001010010000000001011110000101010010101000101011001100011111111100112221222221112211211212121111121211121212221211212212121212211221211121221111111111111111111111111111", "positions_angstrom": [[6.745, 4.727, 9.136], [4.263, 2.09, 9.995], [1.526, 2.028, 10.79], [8.644, 5.634, 14.961], [0.617, 8.298, 5.85], [5.634, 7.336, 8.53], [3.893, 3.657, 10.344], [6.863, 6.361, 8.98], [10.406, 9.156, 12.199], [8.092, 10.269, 7.926], [0.619, 5.64, 5.985], [5.071, 7.987, 9.887], [3.835, 1.949, 5.359], [0.667, 4.243, 6.815], [4.625, 6.351, 7.704], [8.202, 0.136, 6.331], [4.425, 3.103, 7.601], [7.179, 9.641, 5.52], [0.771, 4.534, 8.414], [8.822, 2.155, 8.56], [4.677, 1.736, 8.439], [5.185, 4.426, 9.634], [8.435, 2.931, 7.193], [2.668, 8.855, 9.749], [6.579, 4.203, 12.85], [2.702, 5.801, 11.577], [4.233, 9.641, 13.475], [1.352, 7.004, 6.446], [7.817, 1.752, 6.209], [5.42, 7.312, 5.358], [9.778, 3.491, 6.493], [0.302, 9.334, 10.617], [3.579, 0.453, 6.002], [8.384, 2.478, 12.324], [2.006, 3.444, 6.383], [3.825, 8.419, 10.802], [9.753, 10.49, 5.851], [1.272, 7.04, 8.079], [1.086, 9.205, 13.31], [5.799, 8.831, 5.924], [4.241, 9.593, 11.858], [2.869, 7.014, 5.897], [2.036, 1.933, 12.363], [7.788, 0.97, 8.974], [6.238, 1.427, 8.763], [0.658, 9.84, 6.347], [7.653, 4.189, 10.367], [2.009, 0.063, 5.793], [10.341, 6.207, 10.211], [0.725, 9.852, 7.956], [8.114, 0.598, 10.492], [9.508, 10.491, 12.528], [3.978, 0.544, 7.58], [3.627, 3.347, 6.205], [10.229, 6.156, 11.837], [1.889, 0.782, 9.84], [5.976, 8.555, 7.517], [4.214, 4.76, 5.606], [7.401, 4.099, 7.716], [1.259, 5.746, 12.348], [9.787, 7.646, 12.332], [2.231, 3.351, 10.18], [7.911, 4.007, 11.966], [1.048, 5.905, 9.19], [9.128, 1.261, 11.575], [3.72, 4.525, 11.76], [1.367, 9.798, 9.476], [9.164, 5.027, 12.302], [4.566, 9.791, 5.442], [4.319, 6.324, 6.102], [10.419, 2.001, 10.914], [2.455, 5.853, 9.968], [6.903, 4.418, 23.11], [9.491, 2.664, 24.209], [4.24, 9.667, 24.201], [0.615, 2.671, 20.427], [9.493, 9.664, 24.206], [8.344, 0.918, 24.634], [5.494, 6.165, 22.626], [2.772, 6.167, 22.821], [1.657, 4.418, 23.113], [5.574, 6.11, 20.407], [1.924, 7.004, 18.216], [5.71, 2.519, 20.404], [9.49, 6.163, 24.208], [5.534, 4.42, 24.585], [7.098, 2.688, 18.974], [7.672, 0.28, 16.395], [0.284, 7.92, 24.575], [1.47, 8.053, 20.925], [3.758, 3.054, 14.54], [1.657, 7.918, 23.105], [7.059, 9.426, 19.027], [8.342, 4.418, 24.637], [9.39, 3.558, 20.38], [0.283, 4.413, 24.582], [5.901, 5.59, 15.327], [10.28, 5.981, 19.164], [0.448, 9.782, 20.302], [9.596, 3.929, 15.622], [4.578, 0.735, 19.681], [6.906, 7.912, 23.107], [9.155, 8.87, 20.731], [2.77, 2.67, 22.825], [5.774, 6.059, 18.445], [3.496, 8.396, 14.221], [3.654, 6.325, 19.871], [0.245, 2.66, 22.627], [1.589, 6.231, 20.164], [8.024, 6.163, 22.815], [6.136, 7.967, 21.006], [5.491, 2.676, 22.625], [6.907, 0.917, 23.107], [2.77, 9.668, 22.813], [0.775, 1.352, 17.604], [5.533, 0.919, 24.574], [5.798, 3.795, 14.656], [7.488, 2.233, 17.019], [8.344, 7.91, 24.634], [6.601, 4.375, 20.88], [8.019, 2.669, 22.82], [3.093, 7.921, 24.632], [6.712, 0.787, 21.003], [4.24, 2.669, 24.211], [7.806, 6.462, 19.956], [1.654, 0.917, 23.107], [10.19, 1.026, 19.284], [3.093, 0.916, 24.632], [0.289, 5.304, 16.497], [0.242, 9.668, 22.621], [5.534, 7.918, 24.578], [3.745, 3.407, 17.605], [4.1, 6.963, 17.774], [3.093, 4.421, 24.642], [4.242, 6.168, 24.211], [8.252, 4.584, 19.294], [5.493, 9.663, 22.618], [4.392, 8.841, 19.127], [1.627, 4.39, 20.982], [4.317, 3.509, 19.448], [0.249, 6.163, 22.628], [10.153, 8.66, 18.495], [0.284, 0.912, 24.581], [8.016, 9.665, 22.825], [8.44, 8.111, 19.239], [5.164, 0.107, 16.914], [5.524, 2.976, 16.654], [1.443, 2.982, 18.544], [7.635, 3.046, 15.13], [0.229, 6.905, 17.391], [8.345, 4.242, 17.326], [1.292, 0.497, 15.578], [1.78, 10.24, 18.645], [2.254, 2.031, 14.222], [7.614, 8.234, 14.97], [9.63, 2.168, 16.729], [5.752, 7.956, 16.674], [3.594, 10.3, 18.018], [1.476, 0.908, 21.062], [0.802, 3.086, 14.733], [3.502, 5.238, 16.996], [3.126, 8.92, 16.747], [2.98, 1.525, 17.212], [6.36, 9.6, 15.835], [0.717, 8.056, 15.872], [5.695, 9.976, 14.083], [5.728, 9.74, 20.367], [3.25, 0.291, 14.101], [3.442, 7.206, 11.819], [1.927, 9.233, 15.05], [8.567, 7.086, 17.396], [7.414, 6.653, 15.857]]}, "structure_after_r2SCAN": {"cell_angstrom": [10.5, 10.5, 30.0], "elements": "Si O Si O O Si Si O Si O O O O Si O Si O O O O Si O Si O O Si Si Si O O O O Si O O Si O O O Si O O O Si O Si O O O O O O O Si Si O O O O O O O Si Si Si O Si O O Si O O Hf Hf Hf Hf Hf O O O Hf Hf O Hf Hf O O O O O O Hf O O O O O O Hf Hf O Hf O O O O O O Hf O O O Hf O Hf O Hf Hf O O O O O Hf O Hf O O O O O Hf Hf O Hf Hf O O O O O O O O Ta O O O O Nb O O O Nb O O O Ta O O O O O Nb O O Ta O O Ta O Nb", "tags": "1111001010010000000001011110000101010010101000101011001100011111111100112221222221112211211212121111121211121212221211212212121212211221211121221111111111111111111111111111", "positions_angstrom": [[6.776, 4.734, 9.133], [4.282, 2.104, 9.999], [1.565, 2.082, 10.825], [9.046, 6.065, 14.772], [0.617, 8.298, 5.85], [5.634, 7.336, 8.53], [3.927, 3.678, 10.342], [6.863, 6.361, 8.98], [10.497, 9.215, 12.171], [8.092, 10.269, 7.926], [0.619, 5.64, 5.985], [5.075, 7.972, 9.878], [3.835, 1.949, 5.359], [0.667, 4.243, 6.815], [4.625, 6.351, 7.704], [8.202, 0.136, 6.331], [4.425, 3.103, 7.601], [7.179, 9.641, 5.52], [0.771, 4.534, 8.414], [8.822, 2.155, 8.56], [4.677, 1.736, 8.439], [5.228, 4.418, 9.63], [8.435, 2.931, 7.193], [2.685, 8.908, 9.691], [6.658, 4.384, 12.707], [2.748, 5.867, 11.552], [4.514, 9.875, 13.266], [1.352, 7.004, 6.446], [7.817, 1.752, 6.209], [5.42, 7.312, 5.358], [9.778, 3.491, 6.493], [0.295, 9.358, 10.569], [3.579, 0.453, 6.002], [8.374, 2.5, 12.288], [2.006, 3.444, 6.383], [3.836, 8.488, 10.749], [9.753, 10.49, 5.851], [1.272, 7.04, 8.079], [1.307, 9.367, 13.119], [5.799, 8.831, 5.924], [4.346, 9.726, 11.669], [2.869, 7.014, 5.897], [2.111, 2.085, 12.382], [7.788, 0.97, 8.974], [6.238, 1.427, 8.763], [0.658, 9.84, 6.347], [7.758, 4.217, 10.309], [2.009, 0.063, 5.793], [10.375, 6.239, 10.227], [0.725, 9.852, 7.956], [8.152, 0.604, 10.485], [9.555, 10.512, 12.524], [3.978, 0.544, 7.58], [3.627, 3.347, 6.205], [10.304, 6.2, 11.853], [1.89, 0.826, 9.861], [5.976, 8.555, 7.517], [4.214, 4.76, 5.606], [7.401, 4.099, 7.716], [1.324, 5.775, 12.353], [9.91, 7.697, 12.365], [2.27, 3.386, 10.164], [8.0, 4.048, 11.905], [1.058, 5.91, 9.188], [9.155, 1.28, 11.575], [3.772, 4.6, 11.725], [1.376, 9.846, 9.464], [9.279, 5.019, 12.296], [4.566, 9.791, 5.442], [4.319, 6.324, 6.102], [10.454, 2.04, 10.95], [2.473, 5.885, 9.951], [7.351, 4.934, 22.824], [9.938, 3.181, 23.923], [4.688, 10.184, 23.915], [1.058, 3.149, 20.147], [9.94, 10.181, 23.92], [8.791, 1.435, 24.348], [5.942, 6.682, 22.34], [3.22, 6.683, 22.535], [2.104, 4.934, 22.827], [6.025, 6.64, 20.132], [2.322, 7.373, 17.973], [6.04, 3.011, 20.138], [9.937, 6.68, 23.922], [5.982, 4.937, 24.299], [7.454, 3.156, 18.752], [7.976, 0.708, 16.112], [0.731, 8.436, 24.289], [1.964, 8.581, 20.656], [4.056, 3.352, 14.356], [2.104, 8.435, 22.819], [7.529, 9.942, 18.753], [8.79, 4.934, 24.351], [9.827, 4.018, 20.06], [0.731, 4.93, 24.296], [6.277, 6.019, 15.125], [10.679, 6.512, 19.019], [0.881, 10.26, 20.036], [9.905, 4.316, 15.448], [5.024, 1.228, 19.245], [7.353, 8.429, 22.82], [9.614, 9.269, 20.512], [3.217, 3.186, 22.539], [6.19, 6.53, 18.16], [3.818, 8.63, 14.054], [4.1, 6.825, 19.611], [0.693, 3.176, 22.341], [2.034, 6.739, 19.944], [8.472, 6.68, 22.529], [6.614, 8.495, 20.708], [5.938, 3.192, 22.339], [7.354, 1.434, 22.821], [3.217, 10.185, 22.527], [1.112, 1.753, 17.309], [5.98, 1.436, 24.288], [6.017, 4.189, 14.576], [7.771, 2.633, 16.801], [8.791, 8.427, 24.348], [6.977, 4.862, 20.601], [8.466, 3.186, 22.534], [3.541, 8.438, 24.346], [7.072, 1.298, 20.72], [4.688, 3.186, 23.925], [8.207, 6.907, 19.696], [2.102, 1.434, 22.821], [10.604, 1.481, 19.043], [3.541, 1.432, 24.346], [0.646, 5.594, 16.385], [0.69, 10.185, 22.335], [5.982, 8.434, 24.292], [3.947, 3.806, 17.4], [4.482, 7.377, 17.506], [3.54, 4.937, 24.356], [4.689, 6.685, 23.925], [8.59, 5.004, 19.056], [5.94, 10.18, 22.332], [4.83, 9.321, 18.802], [2.064, 4.87, 20.69], [4.616, 3.96, 19.203], [0.696, 6.679, 22.342], [10.564, 9.127, 18.236], [0.731, 1.429, 24.295], [8.464, 10.181, 22.538], [8.879, 8.569, 19.009], [5.435, 0.508, 16.433], [5.798, 3.349, 16.508], [1.896, 3.385, 18.238], [7.91, 3.481, 14.958], [0.589, 7.234, 17.204], [8.647, 4.7, 17.089], [1.518, 0.709, 15.368], [2.198, 10.732, 18.366], [2.569, 2.265, 14.212], [8.017, 8.617, 14.731], [9.89, 2.576, 16.588], [6.141, 8.406, 16.407], [3.992, 10.731, 17.669], [1.934, 1.4, 20.774], [1.182, 3.36, 14.787], [3.9, 5.63, 16.74], [3.444, 9.264, 16.53], [3.267, 1.923, 16.718], [6.745, 9.983, 15.484], [1.042, 8.293, 15.641], [6.018, 10.238, 13.72], [6.159, 10.24, 20.035], [3.547, 0.518, 13.927], [3.417, 7.31, 11.79], [2.228, 9.472, 14.825], [8.978, 7.503, 17.185], [7.791, 7.053, 15.664]]}, "run_times": ["melt and quench of 2 cells with the learned potential PET-MAD, 64 runs (172 atoms): 2,566 to 5,999 s each on 4 vCPUs (AMD EPYC, Intel Xeon).", "r²SCAN relaxation, 128 runs (172 atoms): 135 to 1,030 s each on 16 vCPUs (AMD EPYC, Intel Xeon).", "HSE06 single point, 4 runs (172 atoms): 442 to 1,088 s each on 16 vCPUs (AMD EPYC, Intel Xeon)."]}